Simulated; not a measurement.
{"formula": "RbPbNpCl6", "space_group": "P-31c", "property": "magnetic ground state among collinear orders", "method": {"name": "r²SCAN+U (U = 1 eV on Np)", "program": "dft", "known_error": "Our tests don't give its error for the magnetic order of a compound of Np or Pu, and it can choose the wrong order, or give one to a crystal that really has none."}, "notes": ["The moments are spins alone, and a site's is that within a sphere whose radius is about 0.4 of its atom's shortest bond.", "The values with spin–orbit coupling rest on a further run, with no atom moved and the spins started along c. All the others leave it out. A small change in an actinide's spin doesn't show that the coupling matters little.", "The moments on neptunium are the spins alone, without the orbital moment, which opposes the spin and is usually as large or larger. The real moments on neptunium, and their order, may be quite different, or they may vanish.", "This is the lowest state found from six collinear starts.", "With spin–orbit coupling a gap in r²SCAN+U is usually too narrow, so it needn't be nearer the real one than the gap without."], "caution": "Some of these results are doubtful; see the notes after them.", "structure": {"cell": {"a": 7.42, "c": 13.82}, "sites": [["Rb", "2b", 0, 0, 0], ["Pb", "2c", "1/3", "2/3", 0.25], ["Np", "2d", "2/3", "1/3", 0.25], ["Cl", "12i", 0.0142, 0.3776, 0.6354]], "relaxed_in": "r²SCAN+U (U = 1 eV on Np)", "starting_structure": "a calculated one from the Alexandria database"}, "values": {"magnetic_order": "ferromagnetic", "kind_of_order_is_decided_in_this_method": false, "net_moment_μB_per_formula_unit": 4.0, "magnetisation_T": 0.14, "site_moments_μB": {"Np": 3.71}, "with_spin_orbit": {"sizes_of_spin_moments_μB": {"Np": 3.58}, "net_spin_moment_μB_per_formula_unit": 3.88}, "without_it_on_the_same_k_points": {"sizes_of_spin_moments_μB": {"Np": 3.71}, "net_spin_moment_μB_per_formula_unit": 4.0}}, "ground_state": {"method": "r²SCAN+U", "program": "dft", "energy_above_hull_meV_per_atom": 50}, "notes_on_the_results": {"notes": ["The magnetic order is undecided, since the lowest states are too close to rank with confidence. One of them has opposed spins and no net moment, and the values are for another. The spins lie 7.4 Å or more apart and hardly couple, so they would be paramagnetic at all but the lowest temperatures.", "The electrons with a U may settle in several states, and this is the lowest that a search found in this cell."]}}